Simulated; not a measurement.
{"series": "Core levels after adsorption of the compounds MF6 on bare GaN(10-10)", "what_changes": "the central atom M", "about": "These values are gathered from the members' own records, and the series may have further members that aren't given here. A pair of members is compared in the methods that have both. The methods disagree on it if two put it in opposite orders, each by more than any stated margin, and it's otherwise too close to tell if one is within that margin. Signs are counted likewise. A percentage is null where the mean size is within the margin. Agreement between methods doesn't show that they're right.", "quantities": [{"quantity": "shift of the named atom's line from the free molecule's, in eV", "methods_and_checks": ["Plane-wave PAW DFT in VASP 6.6.1, as the difference of total energies with and without a core hole, corrected on a surface for the hole's periodic images. Each functional takes the same structure, which r²SCAN+rVV10 in our DFT code relaxed, mostly from a learned potential's proposal. Each element's binding energies are tied to one measured line, so the functionals' agreement on their size shows little, and it's their changes between members that test them. The runs have a frozen core, and on our test molecules r²SCAN's 2p shifts of Al, Si, P and S were on average 6 to 7% larger than all-electron PySCF's, by up to 0.6 eV, and some metals' were off by as large a share or more. A small shift whose initial- and final-state parts nearly cancel can be off by a larger one. A member with unlike atoms of an element gives the sort that its note names. Unless the quantity names an element, that atom can be of another element from one member to the next, as the one that binds comes first. Outside metals each face has its own zero, its vacuum level, so a change of binding energy between faces includes that of their potentials, and spectra wouldn't show it as it stands. Members can differ in their site and coverage, and their own records have the known errors."], "members": [{"member": "MoF6", "note": "3d5/2 of Mo in MoF6, bonded to 6 F, and to N of the surface; counted from free MoF6's Mo bonded to 6 F; its own record has a doubt; its sort is unchecked against measurements. Its energy was slow to settle, probably as electrons drifted into a level that the hole pulls down, so every functional's value may include some or all of that transfer.", "r²SCAN": -5.7, "HSE06": -5.83, "PBEsol": -5.36}, {"member": "WF6", "note": "4f7/2 of W in WF6, bonded to 6 F, and to N of the surface; counted from free WF6's W bonded to 6 F; its own record has a doubt; its sort is unchecked against measurements. Its energy was slow to settle, probably as electrons drifted into a level that the hole pulls down, so every functional's value may include some or all of that transfer.", "r²SCAN": -4.54, "HSE06": -4.56, "PBEsol": -4.29}], "agreement": {"margin": 0.1, "all methods": {"on_each_member's_sign": {"agree": 2, "disagree": 0}, "on_each_pair's_order": {"agree": 1, "disagree": 0}}, "HSE06 against r²SCAN": {"on_each_member's_sign": {"agree": 2, "disagree": 0}, "on_each_pair's_order": {"agree": 1, "disagree": 0}, "mean_difference": -0.075, "mean_absolute_difference_as_percent_of_the_mean_size": 1.5, "mean_absolute_difference_in_changes_between_members_as_percent_of_their_mean_size": 9.5}, "PBEsol against r²SCAN": {"on_each_member's_sign": {"agree": 2, "disagree": 0}, "on_each_pair's_order": {"agree": 1, "disagree": 0}, "mean_difference": 0.295, "mean_absolute_difference_as_percent_of_the_mean_size": 5.8, "mean_absolute_difference_in_changes_between_members_as_percent_of_their_mean_size": 7.8}}}, {"quantity": "F 1s binding energy from the clean face's vacuum level, in eV", "methods_and_checks": ["Plane-wave PAW DFT in VASP 6.6.1, as the difference of total energies with and without a core hole, corrected on a surface for the hole's periodic images. Each functional takes the same structure, which r²SCAN+rVV10 in our DFT code relaxed, mostly from a learned potential's proposal. Each element's binding energies are tied to one measured line, so the functionals' agreement on their size shows little, and it's their changes between members that test them. The runs have a frozen core, and on our test molecules r²SCAN's 2p shifts of Al, Si, P and S were on average 6 to 7% larger than all-electron PySCF's, by up to 0.6 eV, and some metals' were off by as large a share or more. A small shift whose initial- and final-state parts nearly cancel can be off by a larger one. A member with unlike atoms of an element gives the sort that its note names. Unless the quantity names an element, that atom can be of another element from one member to the next, as the one that binds comes first. Outside metals each face has its own zero, its vacuum level, so a change of binding energy between faces includes that of their potentials, and spectra wouldn't show it as it stands. Members can differ in their site and coverage, and their own records have the known errors."], "members": [{"member": "MoF6", "note": "1s of F in MoF6, bonded to Mo, and to Ga of the surface; the mean of 2 at 689.55 and 1 at 690.23 in r²SCAN; its sort is unchecked against measurements", "r²SCAN": 689.78, "HSE06": 689.78, "PBEsol": 689.76}, {"member": "WF6", "note": "1s of F in WF6, bonded to W, and to Ga of the surface; the mean of 1 at 690.03 and 1 at 690.52 in r²SCAN; its own record has a doubt; its sort is unchecked against measurements", "r²SCAN": 690.27, "HSE06": 690.24, "PBEsol": 690.24}], "agreement": {"margin": 0.1, "all methods": {"on_each_member's_sign": {"agree": 2, "disagree": 0}, "on_each_pair's_order": {"agree": 1, "disagree": 0}}, "HSE06 against r²SCAN": {"on_each_member's_sign": {"agree": 2, "disagree": 0}, "on_each_pair's_order": {"agree": 1, "disagree": 0}, "mean_difference": -0.015, "mean_absolute_difference_as_percent_of_the_mean_size": 0.0, "mean_absolute_difference_in_changes_between_members_as_percent_of_their_mean_size": 6.1}, "PBEsol against r²SCAN": {"on_each_member's_sign": {"agree": 2, "disagree": 0}, "on_each_pair's_order": {"agree": 1, "disagree": 0}, "mean_difference": -0.025, "mean_absolute_difference_as_percent_of_the_mean_size": 0.0, "mean_absolute_difference_in_changes_between_members_as_percent_of_their_mean_size": 2.0}}}, {"quantity": "shift from the substrate's own line, of a surface atom that the species has changed, in eV", "methods_and_checks": ["Plane-wave PAW DFT in VASP 6.6.1, as the difference of total energies with and without a core hole, corrected on a surface for the hole's periodic images. Each functional takes the same structure, which r²SCAN+rVV10 in our DFT code relaxed, mostly from a learned potential's proposal. Each element's binding energies are tied to one measured line, so the functionals' agreement on their size shows little, and it's their changes between members that test them. The runs have a frozen core, and on our test molecules r²SCAN's 2p shifts of Al, Si, P and S were on average 6 to 7% larger than all-electron PySCF's, by up to 0.6 eV, and some metals' were off by as large a share or more. A small shift whose initial- and final-state parts nearly cancel can be off by a larger one. A member with unlike atoms of an element gives the sort that its note names. Unless the quantity names an element, that atom can be of another element from one member to the next, as the one that binds comes first. Outside metals each face has its own zero, its vacuum level, so a change of binding energy between faces includes that of their potentials, and spectra wouldn't show it as it stands. Members can differ in their site and coverage, and their own records have the known errors."], "members": [{"member": "MoF6", "note": "2p3/2 of surface Ga bonded to 3 N, and to F of the species; its sort is unchecked against measurements", "r²SCAN": 0.46, "HSE06": 0.53, "PBEsol": 0.42}, {"member": "WF6", "note": "2p3/2 of surface Ga bonded to 3 N, and to F of the species; the mean of 1 at 0.52 and 1 at 1.21 in r²SCAN; its own record has a doubt; its sort is unchecked against measurements", "r²SCAN": 0.86, "HSE06": 0.95, "PBEsol": 0.78}], "agreement": {"margin": 0.1, "all methods": {"on_each_member's_sign": {"agree": 2, "disagree": 0}, "on_each_pair's_order": {"agree": 1, "disagree": 0}}, "HSE06 against r²SCAN": {"on_each_member's_sign": {"agree": 2, "disagree": 0}, "on_each_pair's_order": {"agree": 1, "disagree": 0}, "mean_difference": 0.08, "mean_absolute_difference_as_percent_of_the_mean_size": 12.1, "mean_absolute_difference_in_changes_between_members_as_percent_of_their_mean_size": 5.0}, "PBEsol against r²SCAN": {"on_each_member's_sign": {"agree": 2, "disagree": 0}, "on_each_pair's_order": {"agree": 1, "disagree": 0}, "mean_difference": -0.06, "mean_absolute_difference_as_percent_of_the_mean_size": 9.1, "mean_absolute_difference_in_changes_between_members_as_percent_of_their_mean_size": 10.0}}}]}